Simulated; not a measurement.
{"subject": "A step of wet etching: the Ge–Ge bond of Ge(GeH₃)(OH)₂–GeH₃, attacked in water by HF₂⁻, with 3 further water molecules", "context": "The cluster is a free molecule that stands for one site of germanium, with no lattice to hold it. The etchant is met in buffered and dilute HF. Clusters and etchants are crossed systematically, so this needn't be a workable etch, and one step's rate isn't a film's etch rate.", "cluster_smiles": "[OH][Ge:1]([OH])([GeH3])[GeH3:2]", "etchant_smiles": "[F-:3].F", "numbered_atoms": "1 is the centre, 2 leaves it, and 3 or an atom like it attacks. Protons on N, O, S and halogens are free to move, so the names are of the starting forms.", "total_charge": -1, "method": {"search": "A learned potential (OrbMol-v2), with a correction for the solvent that we fitted to DFT, searched at random for the complexes, intermediates and saddles, with protons passing directly or by way of the other molecules. It kept only paths on which the named etchant breaks the named bond, though a water may bind the centre too, and which leave the cluster's other bonds whole. So an attack by another of the molecules, on another bond or on a capping group may be faster. Most of that search ran on a quicker network that we taught to copy the potential, which then refined the lowest. All structures are closed shells, so no path by way of radicals, or of the solid's own electrons and holes, was searched.", "structures_and_vibrations": "B3LYP-D4 in PySCF, in a C-PCM continuum of water with SMD's radii (but at least 2 Å for metals), then converged the lowest candidates, followed each saddle downhill to both its ends by relaxations in short steps, and gave the vibrations, by differences of its forces. Its basis is def2-SVP on H to F, and def2-TZVP on heavier atoms without the main groups' f functions, with diffuse functions on N, chalcogens and halogens. Every structure, vibration and energy here is from DFT or beyond. ", "energies": "Final energies are single points by PySCF, in the def2-TZVPD basis with density fitting, in SMD's continuum of water at 25 °C, with SMD18's radii for Br and I and at least 2 Å for each metal. Elements past Kr have def2's scalar-relativistic core potentials, and there is no other relativity, no spin–orbit coupling and no counterpoise correction. The second continuum is C-PCM, with 1.2 times the van der Waals radii (1.32 Å for H, and at least 2.4 Å for metals) and no surface tensions. The values in a vacuum are on the same structures. There most ions with two or more negative charges don't bind their last electrons, which only the basis holds in. CCSD(T) is a composite estimate of its basis limit in a vacuum, with ωB97M-V's solvation energy added: Hartree–Fock in quadruple zeta, MP2's correlation extrapolated from triple and quadruple zeta (both by PySCF), and Psi4's DLPNO-CCSD(T) less its local MP2 in triple zeta, with its normal cut-offs, but for a tight one on pairs and looser ones on triples. The bases are jun-cc-pV(n+d)Z for H, B to F and Al to Cl, cc-pwCVnZ for the d block, and aug-cc-pwCVnZ less its highest diffuse shell for the heavier p block, with core potentials from Cu on. The d block's outer cores and the heavier p block's d shells are correlated, and other cores are frozen. On 14 small reactions of ours, the local approximation was 0.014 eV (0.6% of their mean size) from canonical CCSD(T) on average, and at most 0.04 eV (3%), and bound every complex a little too weakly.", "charges_and_bond_orders": "Charges, Wiberg's bond orders (both in intrinsic atomic orbitals) and frontier levels are ωB97M-V's in SMD. Atoms are numbered by their lines in that point's own structure, and angles are in degrees.", "free_energies": "A free energy adds to each method's energy the zero-point and thermal terms of a rigid rotor and harmonic oscillator, with Grimme's free-rotor entropy for soft modes, at 1 mol/L. Each state is the lowest arrangement that was found for it, with no symmetry number or entropy of conformers, so values are for one bond. Changes of conformer and of hydrogen bonds, the moves of protons away from an intermediate's centre or within the reactants' and products' complexes, and a metal's uptake of water are all taken to be fast.", "barriers_and_rates": "The barrier is the largest rise in free energy along the path, from the separate reactants, their complex, or any intermediate that is reached before that rise's top. B3LYP-D4, with estimated thermal terms, judges which minima off the path are so reached. But where such a minimum seemed deep enough to raise the barrier, and its way in lay within about 30 kJ/mol of that top, ωB97M-V at 25 °C settles it for all methods. Every method's barrier is along the path that is lowest by ωB97M-V, which needn't be its own lowest. Rates are Eyring's, with no tunnelling or recrossing. The continuum is that of pure water at 25 °C at every temperature, which is a rough stand-in for a hot or concentrated bath, and its own entropy is counted in the energy. Bringing molecules together costs a gas's entropy here, so a barrier from the separate reactants probably grows too fast with temperature, by roughly 15 kJ/mol in 100 K, and these rates give no reliable activation energy."}, "known_errors": "These calculations missed their check against measurements, in every method. On 31 measured rates of molecules in water, ωB97M-V's barriers are 13 kJ/mol (17%) off on average, which is over a hundredfold in rate. It orders 49 of 53 clearly different pairs of molecules' rates rightly, but its differences are about as far off as the measured ones are large. Against 19 etch rates of Si, Ge and their compounds, each taken as one site's barrier, it's 27 kJ/mol (30%) off, and orders only 16 of 21 clear pairs rightly, so it doesn't predict selectivities. Its 22 activation energies are 30 kJ/mol (51%) too low on average. No molecule tested an oxidation, fluoride's attack on Si, or any bond of Si or Ge but Si–O, and nothing tested HfO₂, ZrO₂, a low-k film or any III–V compound but AlN. For bonds of Ge, ωB97M-V rightly makes SiGe slower than Si in TMAH, but with a barrier 40 kJ/mol (46%) too high. That of Ge in H₂O₂ is 57 (83%) too high, which wrongly makes it slower than Si there, though it really etches far faster. In our own tests, three new searches in place of the one, with an earlier and less thorough way of following them up, moved 102 barriers by 4 kJ/mol (6%) on average, 13 of them by over 10, and by at most 26. Converging and vibrating the structures again in a triple-zeta basis on every atom moved 21 smaller cases' barriers by 1.2 kJ/mol (1.4%) on average, and by at most 4. The forces leave out the grid's response. Adding it, on a finer grid, moved 34 structures' free energies by 0.3 kJ/mol on average (0.4% of a typical barrier), and by at most 3.", "separate_reactants": {"about": "The zero of every level is the cluster alone at 1 mol/L, and the etchant together with its waters at 1 mol/L, each in the continuum. The etchant's waters are arranged as in a further search, for forms with fewer hydrogen bonds, whose softer vibrations lower the free energy. ", "cluster": {"centre": "Ge2", "centre's_charge": 0.92, "centre's_neighbours": [{"atoms": "Ge2–Ge5", "group": "GeH₃, which leaves", "length_ang": 2.448, "bond_order": 0.93, "charge": 0.25}, {"atoms": "Ge2–O1", "group": "OH", "length_ang": 1.833, "bond_order": 0.74, "charge": -0.89, "hydrogen_bonds_accepted": 0, "angle_from_the_leaving_atom": 109}, {"atoms": "Ge2–O3", "group": "OH", "length_ang": 1.833, "bond_order": 0.74, "charge": -0.89, "hydrogen_bonds_accepted": 0, "angle_from_the_leaving_atom": 109}, {"atoms": "Ge2–Ge4", "group": "GeH₃", "length_ang": 2.439, "bond_order": 0.95, "charge": 0.28, "angle_from_the_leaving_atom": 123}], "highest_filled_eV": -9.224, "lowest_empty_eV": 0.907}, "etchant_with_its_waters": {"molecules": "HF₂⁻ + 3 H₂O", "highest_filled_eV": -11.33, "imaginary_modes_counted_as_real_per_cm": ["52i"]}}, "mechanism": "associative: the centre takes a new group, and the bond breaks afterwards", "lowest_path_found": [{"point": "the reactants' complex", "molecules": "Ge₃H₈O₂ + HF₂⁻ + 3 H₂O", "free_energy_at_25_C_kJ_per_mol": {"ωB97M-V": 27.6, "PBE0-D3(BJ)": 22.1, "r²SCAN-D4": 16.6, "LC-ωPBE-D3(BJ)": 31.2, "ωB97M-V in C-PCM": 19.3}, "energy_without_thermal_terms_by_ωB97M-V_kJ_per_mol": -51.3, "centre": "Ge2", "centre's_charge": 0.9, "centre's_neighbours": [{"atoms": "Ge2–Ge5", "group": "GeH₃, which leaves", "length_ang": 2.443, "bond_order": 0.94, "charge": 0.27}, {"atoms": "Ge2–O1", "group": "OH", "length_ang": 1.83, "bond_order": 0.74, "charge": -0.86, "hydrogen_bonds_accepted": 1, "angle_from_the_leaving_atom": 110}, {"atoms": "Ge2–O3", "group": "OH", "length_ang": 1.828, "bond_order": 0.75, "charge": -0.86, "hydrogen_bonds_accepted": 1, "angle_from_the_leaving_atom": 104}, {"atoms": "Ge2–Ge4", "group": "GeH₃", "length_ang": 2.443, "bond_order": 0.94, "charge": 0.27, "angle_from_the_leaving_atom": 122}]}, {"point": "saddle 1", "what": "Between the two ends of its descents, Ge2–F6 forms.", "unstable_mode_per_cm": "64i", "that_mode_mostly_changes": ["Ge2–F6"], "free_energy_at_25_C_kJ_per_mol": {"ωB97M-V": 61.8, "PBE0-D3(BJ)": 59.6, "r²SCAN-D4": 50.9, "LC-ωPBE-D3(BJ)": 64.8, "ωB97M-V in C-PCM": 53.9}, "energy_without_thermal_terms_by_ωB97M-V_kJ_per_mol": -18.9, "centre": "Ge2", "centre's_charge": 0.92, "centre's_neighbours": [{"atoms": "Ge2–Ge5", "group": "GeH₃, which leaves", "length_ang": 2.439, "bond_order": 0.94, "charge": 0.25}, {"atoms": "Ge2–O1", "group": "OH", "length_ang": 1.856, "bond_order": 0.69, "charge": -0.85, "hydrogen_bonds_accepted": 1, "angle_from_the_leaving_atom": 101}, {"atoms": "Ge2–O3", "group": "OH", "length_ang": 1.842, "bond_order": 0.69, "charge": -0.85, "hydrogen_bonds_accepted": 1, "angle_from_the_leaving_atom": 114}, {"atoms": "Ge2–Ge4", "group": "GeH₃", "length_ang": 2.441, "bond_order": 0.93, "charge": 0.27, "angle_from_the_leaving_atom": 122}, {"atoms": "Ge2–F6", "group": "F", "length_ang": 2.651, "bond_order": 0.09, "charge": -0.75, "hydrogen_bonds_accepted": 2, "angle_from_the_leaving_atom": 82}]}, {"point": "intermediate 1", "what": "an adduct", "molecules": "Ge₃H₈O₂F⁻ + HF + 3 H₂O", "free_energy_at_25_C_kJ_per_mol": {"ωB97M-V": 44.2, "PBE0-D3(BJ)": 45.6, "r²SCAN-D4": 36.8, "LC-ωPBE-D3(BJ)": 48.7, "ωB97M-V in C-PCM": 33.6}, "energy_without_thermal_terms_by_ωB97M-V_kJ_per_mol": -26.8, "centre": "Ge2", "centre's_charge": 0.94, "centre's_neighbours": [{"atoms": "Ge2–Ge5", "group": "GeH₃, which leaves", "length_ang": 2.442, "bond_order": 0.93, "charge": 0.25}, {"atoms": "Ge2–O1", "group": "OH", "length_ang": 1.952, "bond_order": 0.53, "charge": -0.82, "hydrogen_bonds_accepted": 1, "angle_from_the_leaving_atom": 98}, {"atoms": "Ge2–O3", "group": "OH", "length_ang": 1.851, "bond_order": 0.68, "charge": -0.84, "hydrogen_bonds_accepted": 1, "angle_from_the_leaving_atom": 114}, {"atoms": "Ge2–Ge4", "group": "GeH₃", "length_ang": 2.437, "bond_order": 0.94, "charge": 0.26, "angle_from_the_leaving_atom": 127}, {"atoms": "Ge2–F6", "group": "F", "length_ang": 2.112, "bond_order": 0.28, "charge": -0.68, "hydrogen_bonds_accepted": 1, "angle_from_the_leaving_atom": 86}], "imaginary_modes_counted_as_real_per_cm": ["15i"]}, {"point": "saddle 2", "what": "Between the two ends of its descents, Ge2–Ge5 breaks.", "unstable_mode_per_cm": "70i", "that_mode_mostly_changes": ["Ge2–Ge5"], "free_energy_at_25_C_kJ_per_mol": {"ωB97M-V": 120.3, "PBE0-D3(BJ)": 118.8, "r²SCAN-D4": 108.7, "LC-ωPBE-D3(BJ)": 142.9, "ωB97M-V in C-PCM": 105.1}, "energy_without_thermal_terms_by_ωB97M-V_kJ_per_mol": 43.3, "centre": "Ge2", "centre's_charge": 1.35, "centre's_neighbours": [{"atoms": "Ge2–Ge5", "group": "GeH₃, which leaves", "length_ang": 3.573, "bond_order": 0.11, "charge": -0.38}, {"atoms": "Ge2–O1", "group": "OH", "length_ang": 1.795, "bond_order": 0.76, "charge": -0.86, "hydrogen_bonds_accepted": 1, "angle_from_the_leaving_atom": 93}, {"atoms": "Ge2–O3", "group": "OH", "length_ang": 1.815, "bond_order": 0.72, "charge": -0.84, "hydrogen_bonds_accepted": 1, "angle_from_the_leaving_atom": 70}, {"atoms": "Ge2–Ge4", "group": "GeH₃", "length_ang": 2.437, "bond_order": 0.91, "charge": 0.3, "angle_from_the_leaving_atom": 77}, {"atoms": "Ge2–F7", "group": "F", "length_ang": 1.804, "bond_order": 0.58, "charge": -0.61, "hydrogen_bonds_accepted": 0, "angle_from_the_leaving_atom": 166}], "other_imaginary_modes_counted_as_real_per_cm": ["10i"]}, {"point": "intermediate 2", "what": "an intermediate with the bond broken and a new group on the centre", "molecules": "Ge₂H₅O₂F + GeH₃⁻ + HF + 3 H₂O", "free_energy_at_25_C_kJ_per_mol": {"ωB97M-V": 114.3, "PBE0-D3(BJ)": 111.9, "r²SCAN-D4": 101.2, "LC-ωPBE-D3(BJ)": 134.8, "ωB97M-V in C-PCM": 104.5}, "energy_without_thermal_terms_by_ωB97M-V_kJ_per_mol": 41.4, "centre": "Ge2", "centre's_charge": 1.38, "centre's_neighbours": [{"atoms": "Ge2–Ge5", "group": "GeH₃, which leaves", "length_ang": 4.086, "bond_order": 0, "charge": -0.38}, {"atoms": "Ge2–O1", "group": "OH", "length_ang": 1.796, "bond_order": 0.77, "charge": -0.85, "hydrogen_bonds_accepted": 1, "angle_from_the_leaving_atom": 103}, {"atoms": "Ge2–O3", "group": "OH", "length_ang": 1.801, "bond_order": 0.75, "charge": -0.84, "hydrogen_bonds_accepted": 1, "angle_from_the_leaving_atom": 53}, {"atoms": "Ge2–Ge4", "group": "GeH₃", "length_ang": 2.436, "bond_order": 0.92, "charge": 0.3, "angle_from_the_leaving_atom": 75}, {"atoms": "Ge2–F6", "group": "F", "length_ang": 1.792, "bond_order": 0.6, "charge": -0.59, "hydrogen_bonds_accepted": 0, "angle_from_the_leaving_atom": 147}]}, {"point": "saddle 3", "what": "Between the two ends of its descents, H20 moves from O8 to Ge5.", "unstable_mode_per_cm": "938i", "that_mode_mostly_changes": ["O8–H20", "Ge5–H20"], "free_energy_at_25_C_kJ_per_mol": {"ωB97M-V": 120.8, "PBE0-D3(BJ)": 115.2, "r²SCAN-D4": 99.0, "LC-ωPBE-D3(BJ)": 132.5, "ωB97M-V in C-PCM": 112.6}, "energy_without_thermal_terms_by_ωB97M-V_kJ_per_mol": 53.2, "centre": "Ge2", "centre's_charge": 1.39, "centre's_neighbours": [{"atoms": "Ge2–Ge5", "group": "GeH₃, which leaves", "length_ang": 4.589, "bond_order": 0, "charge": -0.19}, {"atoms": "Ge2–O1", "group": "OH", "length_ang": 1.778, "bond_order": 0.81, "charge": -0.9, "hydrogen_bonds_accepted": 0, "angle_from_the_leaving_atom": 64}, {"atoms": "Ge2–O3", "group": "OH", "length_ang": 1.795, "bond_order": 0.77, "charge": -0.86, "hydrogen_bonds_accepted": 1, "angle_from_the_leaving_atom": 108}, {"atoms": "Ge2–Ge4", "group": "GeH₃", "length_ang": 2.435, "bond_order": 0.92, "charge": 0.28, "angle_from_the_leaving_atom": 64}, {"atoms": "Ge2–F6", "group": "F", "length_ang": 1.804, "bond_order": 0.58, "charge": -0.6, "hydrogen_bonds_accepted": 0, "angle_from_the_leaving_atom": 148}], "other_changing_bonds": [{"atoms": "Ge5–H20", "length_ang": 1.914, "bond_order": 0.48}, {"atoms": "O8–H20", "length_ang": 1.191, "bond_order": 0.44}]}, {"point": "the products' complex", "molecules": "Ge₂H₅O₂F + GeH₄ + F⁻ + 3 H₂O", "free_energy_at_25_C_kJ_per_mol": {"ωB97M-V": 3.2, "PBE0-D3(BJ)": 17.4, "r²SCAN-D4": 1.0, "LC-ωPBE-D3(BJ)": 11.1, "ωB97M-V in C-PCM": 8.4}, "energy_without_thermal_terms_by_ωB97M-V_kJ_per_mol": -61.9, "centre": "Ge2", "centre's_charge": 1.36, "centre's_neighbours": [{"atoms": "Ge2–Ge5", "group": "GeH₄, which leaves", "length_ang": 4.151, "bond_order": 0, "charge": 0.39}, {"atoms": "Ge2–O1", "group": "OH", "length_ang": 1.778, "bond_order": 0.83, "charge": -0.89, "hydrogen_bonds_accepted": 0}, {"atoms": "Ge2–O3", "group": "OH", "length_ang": 1.781, "bond_order": 0.82, "charge": -0.9, "hydrogen_bonds_accepted": 0}, {"atoms": "Ge2–Ge4", "group": "GeH₃", "length_ang": 2.433, "bond_order": 0.93, "charge": 0.31}, {"atoms": "Ge2–F6", "group": "F", "length_ang": 1.824, "bond_order": 0.55, "charge": -0.59, "hydrogen_bonds_accepted": 1}], "imaginary_modes_counted_as_real_per_cm": ["7i"]}], "barrier": {"at_25_C_kJ_per_mol": {"ωB97M-V": 120.8, "PBE0-D3(BJ)": 118.8, "r²SCAN-D4": 108.7, "LC-ωPBE-D3(BJ)": 142.9, "ωB97M-V in C-PCM": 112.6}, "range_over_the_methods_kJ_per_mol": 34.2, "that_range_as_percent_of_ωB97M-V's_barrier": 28, "by_ωB97M-V_it_runs": "from the separate reactants to saddle 3", "its_parts_by_ωB97M-V_kJ_per_mol": {"energy_in_a_vacuum": -13.3, "the_continuum": 66.5, "zero_point_energy": 1.4, "thermal_enthalpy": -7.9, "minus_T_times_entropy": 74.1}, "the_same_rise_by_the_structures'_B3LYP-D4_kJ_per_mol": 126.1}, "rates": [{"celsius": 25, "barrier_by_ωB97M-V_kJ_per_mol": 120.8, "log10_of_the_rate_per_second_with_1_mol_per_L_of_etchant": {"ωB97M-V": -8.4, "PBE0-D3(BJ)": -8.0, "r²SCAN-D4": -6.2, "LC-ωPBE-D3(BJ)": -12.2, "ωB97M-V in C-PCM": -6.9}, "log10_of_the_dilute_rate_constant_from_the_separate_reactants_by_ωB97M-V_L_per_mol_s": -8.4}, {"celsius": 80, "barrier_by_ωB97M-V_kJ_per_mol": 133.8, "log10_of_the_rate_per_second_with_1_mol_per_L_of_etchant": {"ωB97M-V": -6.9, "PBE0-D3(BJ)": -6.6, "r²SCAN-D4": -5.2, "LC-ωPBE-D3(BJ)": -10.2, "ωB97M-V in C-PCM": -5.7}}], "another_path": {"mechanism": "associative: the centre takes a new group, and the bond breaks afterwards", "points": ["the reactants' complex", {"point": "saddle 4", "what": "Between the two ends of its descents, Ge2–F6 forms and H19 moves from F7 to O1.", "unstable_mode_per_cm": "56i", "that_mode_mostly_changes": ["Ge2–F6"], "free_energy_at_25_C_kJ_per_mol": {"ωB97M-V": 55.0, "PBE0-D3(BJ)": 55.8, "r²SCAN-D4": 49.9, "LC-ωPBE-D3(BJ)": 58.1, "ωB97M-V in C-PCM": 57.8}, "energy_without_thermal_terms_by_ωB97M-V_kJ_per_mol": -18.4, "centre": "Ge2", "centre's_charge": 0.91, "centre's_neighbours": [{"atoms": "Ge2–Ge5", "group": "GeH₃, which leaves", "length_ang": 2.442, "bond_order": 0.94, "charge": 0.27}, {"atoms": "Ge2–O1", "group": "OH", "length_ang": 1.874, "bond_order": 0.66, "charge": -0.79, "hydrogen_bonds_accepted": 1, "angle_from_the_leaving_atom": 102}, {"atoms": "Ge2–O3", "group": "OH", "length_ang": 1.831, "bond_order": 0.71, "charge": -0.87, "hydrogen_bonds_accepted": 1, "angle_from_the_leaving_atom": 112}, {"atoms": "Ge2–Ge4", "group": "GeH₃", "length_ang": 2.447, "bond_order": 0.93, "charge": 0.27, "angle_from_the_leaving_atom": 125}, {"atoms": "Ge2–F6", "group": "F", "length_ang": 2.788, "bond_order": 0.07, "charge": -0.7, "hydrogen_bonds_accepted": 3, "angle_from_the_leaving_atom": 81}], "other_changing_bonds": [{"atoms": "O1–H19", "length_ang": 1.397, "bond_order": 0.27}, {"atoms": "F7–H19", "length_ang": 1.019, "bond_order": 0.54}]}, {"point": "intermediate 3", "what": "an adduct", "molecules": "Ge₃H₉O₂F + F⁻ + 3 H₂O", "free_energy_at_25_C_kJ_per_mol": {"ωB97M-V": 39.1, "PBE0-D3(BJ)": 43.4, "r²SCAN-D4": 32.0, "LC-ωPBE-D3(BJ)": 47.9, "ωB97M-V in C-PCM": 27.6}, "energy_without_thermal_terms_by_ωB97M-V_kJ_per_mol": -43.2, "centre": "Ge2", "centre's_charge": 0.95, "centre's_neighbours": [{"atoms": "Ge2–Ge5", "group": "GeH₃, which leaves", "length_ang": 2.443, "bond_order": 0.93, "charge": 0.27}, {"atoms": "Ge2–O1", "group": "OH₂", "length_ang": 2.202, "bond_order": 0.31, "charge": -0.75, "hydrogen_bonds_accepted": 0, "angle_from_the_leaving_atom": 89}, {"atoms": "Ge2–O3", "group": "OH", "length_ang": 1.842, "bond_order": 0.7, "charge": -0.85, "hydrogen_bonds_accepted": 1, "angle_from_the_leaving_atom": 115}, {"atoms": "Ge2–Ge4", "group": "GeH₃", "length_ang": 2.442, "bond_order": 0.93, "charge": 0.26, "angle_from_the_leaving_atom": 129}, {"atoms": "Ge2–F6", "group": "F", "length_ang": 1.921, "bond_order": 0.44, "charge": -0.68, "hydrogen_bonds_accepted": 0, "angle_from_the_leaving_atom": 93}], "imaginary_modes_counted_as_real_per_cm": ["20i"]}, {"point": "saddle 5", "what": "Between the two ends of its descents, Ge2–Ge5 breaks and H19 moves from O3 to F7.", "unstable_mode_per_cm": "44i", "that_mode_mostly_changes": ["Ge2–Ge5"], "free_energy_at_25_C_kJ_per_mol": {"ωB97M-V": 122.7, "PBE0-D3(BJ)": 123.0, "r²SCAN-D4": 115.8, "LC-ωPBE-D3(BJ)": 146.2, "ωB97M-V in C-PCM": 110.4}, "energy_without_thermal_terms_by_ωB97M-V_kJ_per_mol": 47.8, "centre": "Ge2", "centre's_charge": 1.36, "centre's_neighbours": [{"atoms": "Ge2–Ge5", "group": "GeH₃, which leaves", "length_ang": 3.556, "bond_order": 0.11, "charge": -0.36}, {"atoms": "Ge2–O1", "group": "OH", "length_ang": 1.794, "bond_order": 0.78, "charge": -0.87, "hydrogen_bonds_accepted": 0, "angle_from_the_leaving_atom": 73}, {"atoms": "Ge2–O3", "group": "OH", "length_ang": 1.812, "bond_order": 0.71, "charge": -0.81, "hydrogen_bonds_accepted": 1, "angle_from_the_leaving_atom": 88}, {"atoms": "Ge2–Ge4", "group": "GeH₃", "length_ang": 2.438, "bond_order": 0.91, "charge": 0.3, "angle_from_the_leaving_atom": 78}, {"atoms": "Ge2–F6", "group": "F", "length_ang": 1.807, "bond_order": 0.57, "charge": -0.61, "hydrogen_bonds_accepted": 0, "angle_from_the_leaving_atom": 168}], "other_changing_bonds": [{"atoms": "O3–H19", "length_ang": 1.383, "bond_order": 0.27}, {"atoms": "F7–H19", "length_ang": 1.023, "bond_order": 0.54}]}, "intermediate 2", "saddle 3", "the products' complex"], "barrier_at_25_C_kJ_per_mol": {"ωB97M-V": 122.7, "PBE0-D3(BJ)": 123.0, "r²SCAN-D4": 115.8, "LC-ωPBE-D3(BJ)": 146.2, "ωB97M-V in C-PCM": 112.6}}, "net_reaction": {"about": "That bond's reaction with the neutral reagent, between separate molecules in the continuum with no explicit water, each at 1 mol/L but for water, which is pure. Against eight measured equilibria, ωB97M-V's net reactions are 28 kJ/mol (109%) too favourable for the four in which HF replaces a borate's OH, and 6 (47%) off on average for the rest. Against the NBS tables (Wagman et al., J. Phys. Chem. Ref. Data 11, Suppl. 2, 1982), ωB97M-V in SMD hydrates a lone HF 14 kJ/mol (43%) too weakly, and a water 4 kJ/mol (16%) too strongly, which by itself makes the side with HF too high.", "smiles": "F + [OH][Ge]([OH])([GeH3])[GeH3] >> [GeH4] + [OH][Ge]([OH])([F])[GeH3]", "free_energy_at_25_C_kJ_per_mol": {"ωB97M-V": -57.6, "PBE0-D3(BJ)": -43.6, "r²SCAN-D4": -58.6, "LC-ωPBE-D3(BJ)": -52.6, "CCSD(T)": -48.6, "ωB97M-V in C-PCM": -55.9}, "energy_without_thermal_terms_by_ωB97M-V_kJ_per_mol": -48.8}, "other_saddles_or_held_points": {"about": "These are the structures' own B3LYP-D4 energies, with no thermal terms, above the reactants' complex. None is on the paths above.", "list": [{"between": ["the reactants' complex", "intermediate 2"], "is_a_saddle": true, "energy_kJ_per_mol": 120.0, "changing_bonds_ang": ["Ge–Ge 3.56", "F–H 1.03", "O–H 1.37"]}, {"between": ["the products' complex", "intermediate 1"], "is_a_saddle": true, "energy_kJ_per_mol": 143.4, "changing_bonds_ang": ["Ge–Ge 3.13", "F–H 0.97"]}, {"between": ["the reactants' complex", "the products' complex"], "is_a_saddle": true, "energy_kJ_per_mol": 148.9, "changing_bonds_ang": ["Ge–Ge 3.10", "Ge–F 1.87", "F–H 0.99"]}]}, "starts_in_the_search": 27368, "series": ["Ge–GeH₃, with OH or GeH₃ on the centre, in which what changes is the number of GeH₃ groups on the centre", "Ge(GeH₃)–GeH₃, with H or OH on the centre, in which what changes is the number of OH groups on the centre", "Ge(GeH₃)–GeH₃, with OH or F on the centre, in which what changes is the number of F groups on the centre", "M(OH)₂ with two M′H₃ groups, one of which leaves, in which what changes is the elements M and M′", "Ge(GeH₃)(OH)₂–GeH₃ with each etchant"], "structures_ang": {"the separate cluster": ["O -1.349 -1.132 1.211", "Ge -0.415 0.057 0.174", "O -1.645 1.314 -0.341", "Ge 1.050 1.229 1.732", "Ge 0.430 -1.097 -1.813", "H -1.805 -1.797 0.670", "H -2.152 1.022 -1.116", "H 0.211 1.858 2.860", "H 2.054 0.228 2.332", "H 1.812 2.332 0.977", "H 1.154 -0.086 -2.721", "H 1.410 -2.206 -1.389", "H -0.755 -1.722 -2.577"], "the reactants' complex": ["O -0.268 0.848 1.041", "Ge 0.769 0.888 -0.467", "O 0.326 -0.608 -1.419", "Ge 3.043 0.677 0.400", "Ge 0.101 2.746 -1.905", "F -2.988 -1.539 1.944", "F -2.899 0.398 0.698", "O 0.875 -2.828 0.117", "O -2.420 -0.488 -1.833", "O -0.228 -1.598 2.290", "H -1.236 0.794 0.849", "H 0.559 -1.431 -0.919", "H 4.036 0.618 -0.776", "H 3.378 1.891 1.286", "H 3.159 -0.613 1.234", "H 0.663 2.528 -3.322", "H -1.435 2.831 -1.966", "H 0.664 4.059 -1.331", "H -2.966 -0.639 1.368", "H 0.497 -2.451 0.954", "H 1.826 -2.910 0.287", "H -1.443 -0.586 -1.759", "H -2.674 -0.150 -0.947", "H -0.145 -0.687 1.913", "H -1.195 -1.750 2.262"], "saddle 1": ["O -0.763 0.322 2.279", "Ge -1.017 0.563 0.456", "O 0.524 1.505 0.089", "Ge -2.954 2.007 0.104", "Ge -0.969 -1.745 -0.330", "F -0.692 1.077 -2.125", "F 3.117 -1.118 -1.444", "O 1.127 -0.330 -3.321", "O 1.383 -1.335 2.595", "O 2.653 0.014 0.602", "H -0.747 1.159 2.769", "H 0.417 1.614 -0.886", "H -2.486 3.375 -0.428", "H -3.902 1.359 -0.922", "H -3.719 2.215 1.428", "H -1.933 -1.913 -1.518", "H -1.423 -2.673 0.817", "H 0.452 -2.142 -0.759", "H 1.774 -0.591 -2.640", "H 1.889 0.630 0.393", "H 0.428 0.200 -2.840", "H 1.063 -2.214 2.342", "H 0.581 -0.752 2.559", "H 2.911 -0.647 -0.527", "H 2.283 -0.580 1.308"], "intermediate 1": ["O 0.505 -0.699 -1.702", "Ge -0.423 -0.399 -0.011", "O -1.379 0.995 -0.764", "Ge -1.551 -2.558 0.045", "Ge 1.493 0.311 1.327", "F -1.602 0.072 1.677", "F -0.776 -1.224 -3.621", "O 2.223 1.440 -2.209", "O 0.256 3.099 -1.278", "O -1.103 -1.114 3.968", "H 1.135 0.029 -1.920", "H -2.020 1.283 -0.094", "H -3.072 -2.341 -0.080", "H -1.085 -3.486 -1.096", "H -1.267 -3.251 1.391", "H 2.823 0.197 0.552", "H 1.596 -0.555 2.599", "H 1.295 1.780 1.755", "H -0.198 -0.977 -2.749", "H 1.587 2.114 -1.859", "H 2.888 1.343 -1.511", "H 0.485 3.486 -0.420", "H -0.378 2.365 -1.066", "H -1.290 -0.670 3.101", "H -0.143 -1.239 3.965"], "saddle 2": ["O 1.182 0.094 -1.058", "Ge 0.983 1.110 0.409", "O -0.783 1.423 0.690", "Ge 2.548 0.860 2.259", "Ge -0.421 -1.574 2.305", "F -2.729 -1.158 -1.711", "F 1.337 2.693 -0.379", "O -2.183 1.159 -1.625", "O -0.235 -2.198 -1.217", "O -0.021 1.245 -3.247", "H 0.666 -0.759 -1.053", "H -1.068 0.687 1.280", "H 3.727 1.817 2.008", "H 1.786 1.229 3.536", "H 3.006 -0.603 2.265", "H 0.403 -2.070 3.579", "H -1.840 -2.079 2.844", "H -0.141 -2.906 1.450", "H -1.456 1.281 -2.294", "H -1.729 1.300 -0.751", "H 0.347 2.125 -3.415", "H -0.248 -2.518 -0.295", "H -1.155 -1.899 -1.389", "H -2.503 -0.126 -1.673", "H 0.530 0.868 -2.517"], "intermediate 2": ["O 0.315 0.260 2.035", "Ge -0.156 -1.350 1.394", "O -1.367 -1.108 0.082", "Ge 1.754 -2.799 0.962", "Ge 0.599 -0.987 -2.605", "F -1.249 -1.981 2.666", "F -1.885 1.789 2.477", "O -0.871 2.797 -1.193", "O -2.554 1.311 0.259", "O 1.398 1.709 -0.130", "H -0.464 0.820 2.271", "H -0.891 -1.124 -0.806", "H 2.346 -3.184 2.324", "H 1.215 -4.016 0.204", "H 2.734 -1.979 0.118", "H 0.372 -0.270 -4.017", "H 1.850 -0.060 -2.203", "H 1.519 -2.157 -3.190", "H -2.225 1.596 1.467", "H -0.904 3.740 -0.973", "H -0.014 2.469 -0.812", "H -1.987 1.898 -0.319", "H -2.184 0.395 0.129", "H 1.067 1.216 0.655", "H 1.584 1.017 -0.795"], "saddle 3": ["O 1.493 -1.249 -0.892", "Ge 0.609 -0.030 -1.836", "O -1.139 -0.439 -1.893", "Ge 0.958 2.344 -1.423", "Ge 1.653 1.113 2.484", "F 1.189 -0.423 -3.498", "F 0.004 -2.591 0.758", "O -0.867 -0.643 2.030", "O -2.339 0.730 0.273", "O -1.601 -3.015 -1.235", "H 0.921 -1.762 -0.249", "H -1.330 -1.405 -1.725", "H 0.308 3.089 -2.597", "H 2.468 2.597 -1.364", "H 0.268 2.676 -0.095", "H 1.477 2.658 2.770", "H 2.705 1.208 1.311", "H 2.644 0.764 3.668", "H -0.527 -1.466 1.513", "H 0.094 0.034 2.218", "H -1.440 -0.119 1.393", "H -2.039 1.652 0.285", "H -1.967 0.357 -0.565", "H -1.036 -2.940 -0.416", "H -2.506 -3.141 -0.913"], "the products' complex": ["O 0.546 0.426 1.057", "Ge 0.661 -1.341 0.910", "O -0.360 -1.968 -0.408", "Ge 2.931 -2.213 0.964", "Ge 1.323 0.949 -2.488", "F -0.238 -1.924 2.387", "F -1.872 1.379 0.890", "O -2.528 -0.272 2.887", "O -1.211 3.484 -0.560", "O -2.491 -0.370 -0.930", "H 2.076 -0.237 -1.866", "H -1.150 -1.394 -0.607", "H 2.883 -3.641 0.407", "H 3.388 -2.195 2.428", "H 3.792 -1.294 0.091", "H 1.554 2.210 -1.636", "H -0.181 0.639 -2.550", "H 1.850 1.201 -3.914", "H -0.384 0.785 0.987", "H -1.795 -0.909 2.822", "H -2.333 0.376 2.168", "H -0.377 3.224 -0.979", "H -1.465 2.700 -0.011", "H -2.301 0.344 -0.261", "H -2.315 0.042 -1.789"], "saddle 4": ["O 0.386 1.854 -1.776", "Ge 0.476 0.355 -0.655", "O -0.940 -0.582 -1.340", "Ge 2.594 -0.726 -1.231", "Ge -0.039 1.330 1.525", "F -0.180 -1.983 0.714", "F -1.555 3.290 -1.709", "O -2.134 -1.770 2.407", "O 2.000 -2.394 2.054", "O -3.215 1.005 -1.230", "H 0.673 1.672 -2.686", "H -0.971 -1.354 -0.728", "H 2.424 -2.254 -1.225", "H 3.676 -0.317 -0.216", "H 3.009 -0.255 -2.639", "H 0.719 0.574 2.627", "H -1.555 1.242 1.775", "H 0.394 2.809 1.524", "H -0.730 2.693 -1.752", "H -2.271 -0.818 2.518", "H -1.376 -1.837 1.760", "H 2.693 -2.557 1.399", "H 1.174 -2.238 1.515", "H -2.802 1.875 -1.376", "H -2.448 0.386 -1.255"], "intermediate 3": ["O -0.646 -0.513 0.531", "Ge -0.756 1.185 -0.866", "O 0.951 0.683 -1.338", "Ge -0.923 2.716 1.029", "Ge -2.541 0.025 -2.064", "F -0.692 2.614 -2.149", "F 1.116 -0.533 2.367", "O 2.023 -2.779 1.464", "O 0.214 -2.855 -0.583", "O 2.645 1.017 0.867", "H -0.421 -1.356 0.059", "H 1.233 1.250 -2.075", "H 0.265 3.696 0.980", "H -0.927 1.978 2.379", "H -2.231 3.522 0.891", "H -2.084 -0.209 -3.519", "H -2.898 -1.327 -1.419", "H -3.793 0.923 -2.081", "H 0.033 -0.457 1.279", "H 1.692 -1.928 1.877", "H 1.886 -3.463 2.136", "H 0.687 -2.677 -1.410", "H 0.922 -2.924 0.108", "H 2.119 0.952 0.040", "H 2.126 0.459 1.497"], "saddle 5": ["O 3.038 -0.360 0.558", "Ge 1.577 -1.333 0.927", "O 0.447 -0.224 1.809", "Ge 0.591 -3.024 -0.526", "Ge 0.886 0.510 -2.035", "F 2.293 -2.189 2.348", "F 0.727 2.157 2.020", "O -2.552 1.010 -0.577", "O -2.105 -0.751 1.432", "O -0.855 3.134 -0.030", "H 2.836 0.111 -0.277", "H -2.653 -0.497 2.190", "H 0.502 -4.333 0.277", "H -0.793 -2.511 -0.930", "H 1.531 -3.159 -1.729", "H 1.399 0.389 -3.547", "H -0.636 0.157 -2.403", "H 0.661 2.101 -2.115", "H 0.630 1.142 1.926", "H -2.019 1.804 -0.324", "H -2.037 0.627 -1.312", "H -2.338 -0.107 0.710", "H -0.529 -0.445 1.690", "H -0.298 2.942 -0.809", "H -0.302 2.848 0.727"]}, "run_times": ["search by a learned potential (OrbMol-v2) plus a model of solvation, 3 runs (25 atoms): 626 to 881 s each on 32 vCPUs (AMD EPYC, Intel Xeon).", "convergence of saddles, with the descents to their ends, by B3LYP-D4 in C-PCM water, in PySCF, 14 runs (25 atoms): 545 to 1,547 s each on 8 vCPUs (AMD EPYC).", "relaxation of the lowest candidates by B3LYP-D4 in C-PCM water, in PySCF, 8 runs (25 atoms): 81 to 677 s each on 8 vCPUs (AMD EPYC, Intel Xeon).", "vibrations by B3LYP-D4 in C-PCM water, in PySCF, 11 runs (13 to 25 atoms): 180 to 1,235 s each on 16 vCPUs (AMD EPYC, Intel Xeon).", "def2-TZVPD single points in PySCF, in four functionals in SMD water, and in ωB97M-V also in C-PCM and a vacuum, 19 runs (2 to 25 atoms): 11 to 1,352 s each on 4 vCPUs (AMD EPYC, Intel Xeon).", "search by a learned potential (OrbMol-v2) plus a model of solvation, 2 runs (12 to 13 atoms): 85 to 333 s each on 16 vCPUs (AMD EPYC, Intel Xeon).", "relaxation of the lowest candidates by B3LYP-D4 in C-PCM water, in PySCF, 5 runs (2 to 13 atoms): 12 to 264 s each on 4 vCPUs (AMD EPYC).", "vibrations by B3LYP-D4 in C-PCM water, in PySCF, 4 runs (2 to 12 atoms): 7 to 189 s each on 4 vCPUs (AMD EPYC).", "search by a learned potential (OrbMol-v2) plus a model of solvation, 3 runs (2 to 10 atoms): 11 to 206 s each on 4 vCPUs (AMD EPYC)."]}